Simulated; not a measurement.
{"material": "amorphous B₀.₉Al₀.₁O₁.₅ on 4H-SiC", "family": "amorphous insulators on GaN and silicon carbide", "design": {"channel": "4H-SiC", "host": "B", "guest": "Al", "share": 0.1, "nitrogen": 0}, "what": "one cell of amorphous B₀.₉Al₀.₁O₁.₅", "formula": "Al5B47O78", "method": "Quenched from the melt with the learned potential PET-MAD, which also gave the vibrations, and relaxed with its cell in r²SCAN (our DFT code). The gap with vibrations is from one snapshot, so its difference from the gap at rest is noisy. A gap is at Γ. It passes over one filled level for every 20 anions, and up to as many empty ones that are spread over fewer than ten atoms. The optical permittivity is from r²SCAN in VASP.", "check_against_measurements": {"summary": "Barriers for holes were compared with 18 photoemission values from three groups, mostly of simple oxides on GaN. A change of insulator within one group's values was 0.63 eV off, against 1.03 eV for predicting no change, but among the metal oxides alone it was hardly better than predicting no change. Barriers for electrons failed the same check (1.6 eV off, no better than no change), and oxynitrides, the interface's own dipole and the other properties are unchecked.", "properties": {"barrier for holes": {"bar": "missed, with an error in a change of 0.63 eV, where 0.5 was allowed and predicting no change gives 1.03", "least_change_taken_as_resolved": "0.65 eV"}}, "failed": {"barrier for electrons": "an error in a change of 1.63 eV, against a bar of 0.50 and 1.60 for predicting no change"}}, "known_limit": "Against 12 measured cases on GaN and SiC, ten of this method's conduction edges were within about 0.8 eV, as often high as low. MgO's was about 3 eV too low, and that of an oxide of Al and Ti 1.5 eV too high. So a change in the barrier for electrons between insulators was no better than predicting none.", "caveats": ["By our own rule, a cell is partly crystallised if its cations' strongest Bragg peak is over half a perfect crystal's. Glassy ones have 0.15 to 0.4 of it, and some lie between.", "The hybrid's gaps of these glasses can miss those of real films by about 2 eV either way. Silica's is 9.9 eV against a measured 8.9 (Afanas'ev and Stesmans, 2000), and MgO's barriers on GaN are 2.3 eV for holes and 0.1 for electrons, against a measured 1.2 and 2.8 (Supardan and colleagues, 2019)."], "quench_ps": 13.8, "partly_crystallised": false, "density_g_cm3": 1.495, "optical_permittivity_zz": 1.894, "gap_ev": {"r2scan": 6.254, "hse06": 7.249, "dielectric_dependent_pbe0": 10.774, "dielectric_dependent_pbe0_with_vibrations": 10.334}, "cations": {"Al": {"anions_around": 4.0, "median_bond_angstrom": 1.718}, "B": {"anions_around": 2.957, "median_bond_angstrom": 1.367}}, "largest_force_left_ev_angstrom": 0.043, "structure_from_learned_potential": {"lattice_angstrom": [[12.598, 0.0, 0.0], [0.0, 12.598, 0.0], [0.0, 0.0, 12.598]], "sites_fractional": [["O", 0.9029, 0.8362, 0.3858], ["O", 0.3245, 0.6595, 0.5753], ["Al", 0.3662, 0.7363, 0.6791], ["O", 0.8318, 0.6096, 0.0574], ["O", 0.029, 0.8825, 0.035], ["B", 0.2677, 0.0722, 0.9154], ["O", 0.3117, 0.1588, 0.6437], ["O", 0.3885, 0.2702, 0.9624], ["O", 0.8762, 0.1331, 0.2084], ["B", 0.8892, 0.6632, 0.6393], ["O", 0.85, 0.092, 0.0285], ["B", 0.8372, 0.7524, 0.4044], ["O", 0.5288, 0.3791, 0.7117], ["B", 0.7107, 0.8659, 0.487], ["O", 0.2098, 0.8347, 0.3184], ["Al", 0.4102, 0.3979, 0.9988], ["O", 0.1351, 0.2872, 0.4268], ["B", 0.0534, 0.0098, 0.4278], ["B", 0.8523, 0.2471, 0.4744], ["O", 0.9676, 0.8024, 0.805], ["B", 0.6424, 0.4752, 0.5257], ["Al", 0.0456, 0.0979, 0.9457], ["B", 0.2378, 0.5976, 0.3071], ["B", 0.0906, 0.6036, 0.1853], ["O", 0.7188, 0.4058, 0.009], ["O", 0.7756, 0.9515, 0.4656], ["B", 0.7331, 0.3041, 0.9809], ["O", 0.9674, 0.0085, 0.8638], ["O", 0.1566, 0.556, 0.1051], ["B", 0.2584, 0.5126, 0.1371], ["B", 0.5843, 0.8, 0.6177], ["O", 0.211, 0.5735, 0.8764], ["O", 0.7795, 0.6059, 0.2388], ["O", 0.7725, 0.2758, 0.8817], ["O", 0.5345, 0.4365, 0.0313], ["O", 0.9881, 0.6221, 0.1631], ["O", 0.1075, 0.9397, 0.1997], ["O", 0.6231, 0.5562, 0.5956], ["B", 0.6945, 0.6345, 0.6261], ["B", 0.0878, 0.1988, 0.3882], ["B", 0.9253, 0.0281, 0.7624], ["B", 0.0541, 0.5656, 0.582], ["O", 0.5619, 0.5366, 0.8054], ["B", 0.5728, 0.0472, 0.9776], ["O", 0.1016, 0.9172, 0.4528], ["B", 0.8734, 0.9347, 0.4211], ["B", 0.8556, 0.1948, 0.6636], ["O", 0.7034, 0.4174, 0.7792], ["O", 0.8915, 0.771, 0.6357], ["O", 0.2776, 0.3169, 0.5446], ["O", 0.7155, 0.222, 0.0488], ["O", 0.9995, 0.6241, 0.9744], ["O", 0.3052, 0.452, 0.0665], ["O", 0.3835, 0.6212, 0.7845], ["B", 0.9154, 0.1793, 0.2992], ["B", 0.1686, 0.8401, 0.4195], ["O", 0.5854, 0.3832, 0.5304], ["O", 0.1238, 0.5269, 0.5267], ["O", 0.6599, 0.5523, 0.1077], ["O", 0.6816, 0.0469, 0.9778], ["O", 0.8222, 0.8508, 0.9672], ["O", 0.025, 0.2301, 0.941], ["B", 0.6353, 0.4642, 0.0499], ["O", 0.6608, 0.7303, 0.6572], ["B", 0.9394, 0.6198, 0.0623], ["B", 0.2679, 0.6813, 0.4882], ["B", 0.8414, 0.5776, 0.321], ["O", 0.2807, 0.8011, 0.7642], ["B", 0.2551, 0.1411, 0.7338], ["B", 0.0527, 0.9542, 0.1079], ["O", 0.9009, 0.1304, 0.7389], ["Al", 0.9511, 0.8724, 0.9211], ["O", 0.4844, 0.7964, 0.6511], ["O", 0.3003, 0.0816, 0.8106], ["O", 0.9084, 0.9465, 0.6941], ["O", 0.1983, 0.767, 0.4922], ["O", 0.1569, 0.1846, 0.7545], ["O", 0.3454, 0.0901, 0.9895], ["O", 0.6215, 0.8756, 0.5472], ["O", 0.8436, 0.206, 0.3744], ["B", 0.4318, 0.9059, 0.9849], ["O", 0.8356, 0.3519, 0.4901], ["B", 0.6021, 0.4426, 0.7608], ["B", 0.8065, 0.4338, 0.4255], ["B", 0.7455, 0.122, 0.0178], ["B", 0.757, 0.3218, 0.7857], ["O", 0.8763, 0.6525, 0.3905], ["O", 0.0688, 0.4106, 0.9548], ["O", 0.8754, 0.1813, 0.5584], ["O", 0.0517, 0.3355, 0.7846], ["O", 0.1117, 0.1016, 0.4312], ["B", 0.4192, 0.1688, 0.9694], ["B", 0.3077, 0.5609, 0.8488], ["O", 0.2871, 0.6266, 0.3958], ["B", 0.1779, 0.8577, 0.2189], ["O", 0.0167, 0.063, 0.0903], ["O", 0.9836, 0.6064, 0.6451], ["B", 0.3455, 0.2481, 0.5922], ["O", 0.946, 0.0156, 0.4125], ["O", 0.2462, 0.796, 0.9507], ["O", 0.7155, 0.4888, 0.4478], ["B", 0.5211, 0.3442, 0.608], ["B", 0.9262, 0.8385, 0.7143], ["O", 0.7996, 0.6046, 0.6331], ["B", 0.9123, 0.0987, 0.1152], ["O", 0.295, 0.539, 0.234], ["O", 0.1329, 0.6213, 0.2821], ["B", 0.049, 0.3241, 0.8961], ["O", 0.0998, 0.2945, 0.6096], ["O", 0.4518, 0.2661, 0.5854], ["B", 0.7585, 0.5882, 0.1348], ["O", 0.8663, 0.4723, 0.3442], ["B", 0.2771, 0.8231, 0.0514], ["O", 0.1702, 0.0433, 0.9442], ["B", 0.1709, 0.3004, 0.5285], ["O", 0.7382, 0.767, 0.4474], ["B", 0.459, 0.5459, 0.8177], ["O", 0.3723, 0.8724, 0.0701], ["O", 0.2146, 0.7975, 0.1362], ["B", 0.784, 0.8645, 0.0617], ["Al", 0.1065, 0.5395, 0.9634], ["O", 0.3869, 0.4817, 0.8763], ["O", 0.7905, 0.2764, 0.6942], ["O", 0.524, 0.1418, 0.9583], ["B", 0.1039, 0.2726, 0.7156], ["O", 0.7547, 0.8762, 0.154], ["O", 0.4012, 0.8804, 0.8838], ["O", 0.5262, 0.9541, 0.0012], ["O", 0.0199, 0.2062, 0.3039], ["B", 0.3069, 0.8269, 0.8633]]}, "structure_after_r2scan": {"lattice_angstrom": [[12.894, -0.411, 0.152], [-0.411, 13.022, 0.214], [0.152, 0.214, 12.524]], "sites_fractional": [["O", 0.9188, 0.8243, 0.3751], ["O", 0.3189, 0.676, 0.5721], ["Al", 0.3807, 0.7249, 0.6793], ["O", 0.8565, 0.6203, 0.0367], ["O", 0.0031, 0.8811, 0.0277], ["B", 0.251, 0.1008, 0.9118], ["O", 0.347, 0.2215, 0.6569], ["O", 0.3797, 0.2782, 0.9881], ["O", 0.8708, 0.1255, 0.2182], ["B", 0.9059, 0.693, 0.6378], ["O", 0.8219, 0.0868, 0.0456], ["B", 0.8496, 0.74, 0.3705], ["O", 0.5314, 0.3754, 0.6791], ["B", 0.7217, 0.8323, 0.4616], ["O", 0.1691, 0.812, 0.3081], ["Al", 0.417, 0.4038, 0.0048], ["O", 0.1087, 0.2736, 0.4337], ["B", 0.06, 0.999, 0.4314], ["B", 0.8768, 0.253, 0.4746], ["O", 0.9203, 0.8162, 0.8108], ["B", 0.6826, 0.4714, 0.5133], ["Al", 0.0275, 0.099, 0.9494], ["B", 0.2281, 0.5887, 0.3127], ["B", 0.0957, 0.5806, 0.1813], ["O", 0.7212, 0.401, 0.0006], ["O", 0.7851, 0.9207, 0.4493], ["B", 0.7274, 0.3008, 0.9785], ["O", 0.944, 0.0155, 0.8692], ["O", 0.1677, 0.5421, 0.1061], ["B", 0.2692, 0.5155, 0.1428], ["B", 0.6006, 0.769, 0.6047], ["O", 0.2293, 0.5618, 0.8795], ["O", 0.7919, 0.5502, 0.2061], ["O", 0.7549, 0.2692, 0.8779], ["O", 0.5441, 0.4404, 0.0157], ["O", 0.9982, 0.5958, 0.1506], ["O", 0.0769, 0.9251, 0.1956], ["O", 0.6622, 0.5449, 0.5854], ["B", 0.7242, 0.6284, 0.6173], ["B", 0.0847, 0.1822, 0.39], ["B", 0.9064, 0.039, 0.7667], ["B", 0.0657, 0.5887, 0.661], ["O", 0.5616, 0.5208, 0.7809], ["B", 0.5384, 0.059, 0.038], ["O", 0.1106, 0.9133, 0.452], ["B", 0.8855, 0.9139, 0.414], ["B", 0.8556, 0.2033, 0.667], ["O", 0.6924, 0.4033, 0.7708], ["O", 0.8917, 0.796, 0.6281], ["O", 0.262, 0.3164, 0.5211], ["O", 0.7127, 0.2266, 0.0569], ["O", 0.024, 0.602, 0.9614], ["O", 0.3265, 0.4665, 0.0761], ["O", 0.3915, 0.6016, 0.768], ["B", 0.9228, 0.1695, 0.3012], ["B", 0.153, 0.829, 0.4149], ["O", 0.6151, 0.3874, 0.5065], ["O", 0.1281, 0.5222, 0.6665], ["O", 0.6798, 0.5602, 0.0633], ["O", 0.6435, 0.0518, 0.0497], ["O", 0.7923, 0.8653, 0.9892], ["O", 0.0096, 0.2259, 0.9499], ["B", 0.6453, 0.4664, 0.0275], ["O", 0.6798, 0.7131, 0.6479], ["B", 0.9604, 0.6071, 0.0462], ["B", 0.2568, 0.6847, 0.4892], ["B", 0.8626, 0.5631, 0.2841], ["O", 0.3137, 0.7875, 0.774], ["B", 0.281, 0.2101, 0.7438], ["B", 0.0234, 0.9446, 0.106], ["O", 0.8865, 0.1381, 0.7468], ["Al", 0.9146, 0.8831, 0.9255], ["O", 0.5065, 0.7649, 0.6506], ["O", 0.2922, 0.1293, 0.8114], ["O", 0.8898, 0.9628, 0.6964], ["O", 0.1872, 0.7612, 0.4884], ["O", 0.2094, 0.2806, 0.767], ["O", 0.3213, 0.1027, 0.993], ["O", 0.6297, 0.8323, 0.5176], ["O", 0.8636, 0.2071, 0.3791], ["B", 0.3921, 0.9229, 0.0097], ["O", 0.8771, 0.3564, 0.481], ["B", 0.6002, 0.4318, 0.7389], ["B", 0.8497, 0.4361, 0.4167], ["B", 0.7233, 0.1238, 0.0508], ["B", 0.7473, 0.3161, 0.7801], ["O", 0.8851, 0.6554, 0.328], ["O", 0.0841, 0.3951, 0.961], ["O", 0.8861, 0.191, 0.5642], ["O", 0.0393, 0.3293, 0.7916], ["O", 0.1151, 0.0925, 0.4358], ["B", 0.4, 0.1791, 0.0002], ["B", 0.3195, 0.5462, 0.8435], ["O", 0.2646, 0.6176, 0.4067], ["B", 0.1365, 0.8412, 0.2112], ["O", 0.9898, 0.0497, 0.0894], ["O", 0.0059, 0.6649, 0.6543], ["B", 0.3485, 0.2879, 0.5703], ["O", 0.9547, 0.9978, 0.4188], ["O", 0.2385, 0.7822, 0.9494], ["O", 0.7643, 0.4872, 0.4446], ["B", 0.5298, 0.3611, 0.5708], ["B", 0.9022, 0.8581, 0.7143], ["O", 0.8298, 0.618, 0.6257], ["B", 0.8924, 0.0883, 0.1232], ["O", 0.2953, 0.5455, 0.2417], ["O", 0.126, 0.5954, 0.2824], ["B", 0.0456, 0.317, 0.9034], ["O", 0.0968, 0.2966, 0.6176], ["O", 0.4419, 0.3242, 0.5252], ["B", 0.7773, 0.5782, 0.1028], ["O", 0.9042, 0.4757, 0.3294], ["B", 0.2387, 0.8182, 0.0504], ["O", 0.1518, 0.0654, 0.9285], ["B", 0.1573, 0.2944, 0.5279], ["O", 0.7524, 0.7418, 0.4188], ["B", 0.4631, 0.5303, 0.8011], ["O", 0.3156, 0.8871, 0.0826], ["O", 0.1643, 0.7844, 0.1251], ["B", 0.7839, 0.8726, 0.0917], ["Al", 0.1243, 0.5213, 0.9639], ["O", 0.3933, 0.4709, 0.8719], ["O", 0.7911, 0.2799, 0.6903], ["O", 0.4997, 0.1531, 0.0212], ["B", 0.1166, 0.3061, 0.7242], ["O", 0.7874, 0.881, 0.1891], ["O", 0.385, 0.8976, 0.9045], ["O", 0.4803, 0.9696, 0.0459], ["O", 0.0284, 0.1784, 0.2983], ["B", 0.3121, 0.8225, 0.8725]]}, "run_times": ["r²SCAN and HSE06 on the channel's crystal in our DFT code (8 atoms): 8 s on 16 vCPUs (Intel Xeon).", "melt, quench and vibrations of the glass with PET-MAD, 6 runs (130 atoms): 1,109 to 1,446 s each on 4 vCPUs (Intel Xeon).", "r²SCAN relaxation of the glass in our DFT code, 6 runs (130 atoms): 233 to 2,054 s each on 16 vCPUs (AMD EPYC, Intel Xeon).", "levels of the glass in our DFT code, once with HSE06 and twice with dielectric-dependent PBE0, 6 runs (130 atoms): 219 to 491 s each on 16 vCPUs (AMD EPYC, Intel Xeon).", "melt and quench of the insulator on the channel with PET-MAD, 10 runs (305 atoms): 777 to 4,238 s each on 16 vCPUs (AMD EPYC, Intel Xeon).", "r²SCAN relaxation of the stack in our DFT code, 10 runs (401 atoms): 244 to 392 s each on 16 vCPUs (AMD EPYC, Intel Xeon)."]}